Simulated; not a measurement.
{"formula": "EuMgPb", "space_group": "Pnma", "property": "Mössbauer parameters", "of": {"nucleus": "151Eu"}, "method": {"name": "r²SCAN", "program": "dft", "known_error": "In our tests its isomer shifts missed 26 measured ones by 1.3 mm/s on average, of a range of 14."}, "notes": ["The parameters are for atoms at rest. Velocities are for the γ ray of 21.54 keV. The coupling is eQVzz, for the ground level's tabulated quadrupole moment Q of +903 mb (Stone, IAEA, INDC(NDS)-0833, 2021).", "The isomer shift is against EuF₃, from the density at the nucleus by a straight line that is fitted to the measured shifts of 26 sites. It spreads the shifts of Eu(II) about half as widely again as they are measured. For Eu(III) it has held only in oxides and a fluoride. Beside Cl and Br, r²SCAN left that ion partly divalent, and its shift 4 mm/s too low. We haven't compared this nucleus's calculated couplings with measured ones.", "Spin–orbit coupling is left out, which can move the gradients at and beside Eu and Pb. In our tests it moved some heavy elements' by next to nothing, and Bi's in Bi₂Se₃ by over half.", "The gradients are those of the magnetic state, whose order, uneven filling of the orbitals or slight distortion can give a site a gradient or an asymmetry that the structure's symmetry forbids.", "In a metal, Eu that is really trivalent or of intermediate valence can come out too nearly divalent, with a shift that is several mm/s too low.", "The remaining notes are on the crystal's structure and ground state.", "r²SCAN puts Eu's filled 4f levels too high, which narrows the gap of a compound of divalent Eu or closes it, and its volume can be 5% too small.", "r²SCAN can choose the wrong magnetic order in a metal."], "caution": "The crystal's structure or ground state is in some doubt; see the notes after the results.", "values": {"sites": {"Eu": {"isomer_shift_mm_per_s": -10.3, "quadrupole_coupling_mm_per_s": 5.72, "Vzz_1e21_V_per_m2": 4.55, "asymmetry": 0.38, "Vzz_axis": "at 13° to its shortest bond (to Pb)"}}}, "structure": {"cell": {"a": 8.039, "b": 4.851, "c": 8.963}, "sites": [["Eu", "4c", 0.0143, 0.25, 0.191], ["Mg", "4c", 0.1485, 0.25, 0.5661], ["Pb", "4c", 0.2697, 0.25, 0.8914]], "relaxed_in": "r²SCAN", "starting_structure": "a calculated one from the Materials Project"}, "ground_state": {"method": "r²SCAN", "program": "dft", "energy_above_hull_meV_per_atom": 0, "magnetic_order": "ferromagnetic", "kind_of_order_is_decided_in_this_method": false}, "notes_on_the_results": {"notes": ["No hyperfine field is given, since in our tests at Eu and Gd its contact part was 3 to 8 times the whole measured field.", "The remaining notes are on the crystal's structure and ground state.", "The magnetic order is undecided, since the lowest states are too close to rank with confidence.", "Spin–orbit coupling takes the ground state's density of states at the Fermi level from 0.28 to 0.65 per eV per atom. So large a change may come from a sharp peak, and is then unreliable."]}, "run_times": {"this_property": ["r²SCAN single point with electric field gradients, 2 runs (12 atoms, spin-polarised): 51 s (240 k-points) and 81 s (540 k-points) on 16 vCPUs (AMD EPYC)."]}}